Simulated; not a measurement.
{"formula": "NbNi3", "space_group": "Pmmn", "property": "relaxed structure and ground state", "method": {"name": "B3LYP", "program": "dft", "in_general": "The crystal is relaxed with density functional theory in a plane-wave PAW code, using B3LYP, a hybrid functional that was fitted to molecules, with a fifth of exact exchange, with spin. DFT starts from a learned potential's guess (PET-MAD or PET-OMat) where that lies near the starting structure, and from the starting structure too where the guess goes far. A few collinear magnetic orders are tried wherever a moment survives, and the relaxation keeps the starting symmetry unless such an order lowers it. All this is at 0 K, for perfectly ordered crystals, without zero-point energy, spin–orbit coupling, a Hubbard U or long-range dispersion forces. Here r²SCAN relaxes each crystal first and searches its magnetic orders. B3LYP then relaxes it again on a coarser k-mesh, and its energy is corrected to the usual mesh by the change that r²SCAN shows between the two. In HSE06, where we tested it, that leaves an error of about 2 meV per atom in an insulator, and up to 20 in a metal. Where both functionals give a crystal no moments and a gap of over 0.15 eV, and r²SCAN shows that the coarser mesh displaces its structure, that is corrected in the same way.", "caveats": ["Elemental Ni's magnetic order and energy are in doubt, since its d orbitals have several states. In our tests in HSE06, a ferromagnet of lower symmetry lay 0.05 eV per atom below the cubic one that was compared."]}, "notes": ["B3LYP began from r²SCAN's result, and ran on a coarser k-mesh. Its energy is corrected to the usual mesh by the change that r²SCAN shows between the two, which in a metal leaves it uncertain by 5 to 20 meV per atom.", "Elemental Ni's magnetic order and energy are in doubt, since its d orbitals have several states. In our tests in HSE06, a ferromagnet of lower symmetry lay 0.05 eV per atom below the cubic one that was compared."], "structure": {"origin_choice": 2, "cell": {"a": 4.284, "b": 5.093, "c": 4.557}, "sites": [["Nb", "2a", 0.25, 0.25, 0.1506], ["Ni", "2b", 0.25, 0.75, 0.1763], ["Ni", "4e", 0.25, 0.0001, 0.6601]], "relaxed_in": "B3LYP", "starting_structure": "a measured one from the Crystallography Open Database", "before_relaxation": {"space_group": "Pmmn", "origin_choice": 2, "cell": {"a": 4.25, "b": 5.11, "c": 4.54}, "sites": [["Nb", "2a", 0.25, 0.25, 0.167], ["Ni", "2b", 0.25, 0.75, 0.167], ["Ni", "4e", 0.25, 0, 0.667]]}}, "values": {"volume_Å3_per_atom": 12.43, "density_g_per_cm3": 8.98, "formation_energy_eV_per_atom": -0.289, "band_gap_eV": 0.0, "magnetic_order": "none"}, "measured": ["Measured at an unlisted temperature: a = 4.250 Å, b = 5.110 Å and c = 4.540 Å (Zhurnal Neorganicheskoi Khimii 3, 1626, 1958; COD 1522733). The relaxed volume is 0.8% larger. In the measured cell, the relaxed fractional coordinates put every atom within 0.08 Å of its measured place."], "notes_on_the_results": {"notes": ["Relaxed NbNi₃: space group Pmmn, 8 atoms in the primitive cell, 12.43 Å³ per atom, 8.98 g/cm³", "Neighbours: Nb has 12 Ni at 2.55 to 2.65 Å [anticuboctahedron]. Ni1 has 8 Ni (2 at 2.55, 4 at 2.60 and 2 at 2.68 Å) and 4 Nb (2 at 2.55 and 2 at 2.61 Å) [anticuboctahedron]. Ni2 has 8 Ni at 2.55 to 2.68 Å and 4 Nb (1 at 2.57, 2 at 2.64 and 1 at 2.65 Å) [anticuboctahedron]. The shortest Nb–Nb distance is 3.60 Å.", "Formation energy: −0.289 eV per atom, from bcc Nb (space group Im-3m) and ferromagnetic fcc Ni (space group Fm-3m).", "Magnetism: no moments. No lower state with moments came from a search in r²SCAN, or from a start with high spins in B3LYP.", "r²SCAN had relaxed the crystal to 12.04 Å³ per atom.", "Band gap (B3LYP): none, so it is a metal."]}, "run_times": {"this_calculation": ["r²SCAN single point, 13 runs (8 atoms): from 8 s (128 k-points) to 28 s (896 k-points) on 4 vCPUs, summing to 3.9 min.", "r²SCAN single point (16 atoms, 168 k-points, spin-polarised, light settings): 9 s on 16 vCPUs (AMD EPYC).", "r²SCAN relaxation, 2 runs (8 atoms): 6 s (420 k-points, 5 steps) and 10 s (896 k-points, 4 steps) on 16 vCPUs (AMD EPYC).", "B3LYP single point, 3 runs (8 atoms, 128 k-points): from 67 s to 3.9 min (spin-polarised) on 16 vCPUs, summing to 7.8 min.", "B3LYP relaxation (8 atoms, 128 k-points, 5 steps): 4.0 min on 16 vCPUs (Intel Xeon).", "Together these used 3.5 vCPU-hours."]}}